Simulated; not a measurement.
{"formula": "Sr3Pt2Sn3", "space_group": "C2/m", "property": "optical response and colour of a metal", "method": {"name": "r²SCAN", "program": "dft", "known_error": "In our tests on 21 metals, its reflectance near 633 nm missed the measured one by 4 percentage points in the median, but by 19 to 28 in copper, TiN and AuAl₂, and in an earlier test by 38 in VN."}, "notes": ["The spectrum is that of independent particles, without local fields or spin–orbit coupling. The free electrons' damping isn't calculated, but taken as 0.1 eV. The transitions between bands are smeared by 0.1 eV, and their lifetimes, which would smooth peaks and dips, are left out.", "A reflectance is a flat surface's at normal incidence, and the colour is that of its mirror reflection in daylight. They and ε are means over polarisations. The film is free-standing and has that mean ε, and the sunlight is AM1.5G. The sphere is far smaller than the wavelength, and a value for a range is a mean over photon energy.", "The lowest plasmon is taken as the first energy at which ε₁ rises through zero with an ε₂ under 2, or under 5 if that zero is sharp. The strongest peak of energy loss can lie far higher. Over 8 eV ε₁ often grazes zero, so the plasmon can be many eV wide, and another zero could have counted. Its energy hasn't been tested against measurement."], "structure": {"cell": {"a": 17.539, "b": 4.649, "c": 5.689, "beta": 101.96}, "sites": [["Sr", "2a", 0, 0, 0], ["Sr", "4i", 0.1581, 0, 0.5702], ["Pt", "4i", 0.217, 0, 0.0964], ["Sn", "2d", 0, 0.5, 0.5], ["Sn", "4i", 0.3569, 0, 0.9392]], "relaxed_in": "r²SCAN", "starting_structure": "a calculated one from the Alexandria database"}, "values": {"unscreened_plasma_energy_of_free_electrons_eV": 3.33, "least_unscreened_plasma_energy_over_polarisations_eV": 2.68, "polarisation_of_plasmon_and_onset": "in the direction in which the crystal conducts best", "lowest_plasmon_eV": 11.53, "interband_onset_eV": null, "reflectance_percent": {"450 nm": 43, "550 nm": 51, "633 nm": 51, "650 nm": 53}, "permittivity_at_633_nm": {"ε1": -3.0, "ε2": 12}, "interband_ε2": {"0.5 eV": 50, "0.75 eV": 43, "1 eV": 31, "1.25 eV": 25, "1.5 eV": 20, "2 eV": 12, "3 eV": 6.8, "5 eV": 6.4}, "plasmonic_quality_−ε1/ε2_at_633_nm": 0.24, "colour_CIELAB": {"L*": 76, "a*": -2, "b*": 8, "C*": 8}, "sunlight_absorbed_by_an_opaque_piece_percent": 43, "daylight_through_a_10_nm_film_percent": 37, "width_of_hyperbolic_range_eV": 0.0, "absorption_of_a_small_sphere_in_water_um2_per_um3": {"400 to 700 nm": 28, "700 to 1350 nm": 6.5}, "mean_interband_ε2_from_800_to_2500_nm": 33}, "ground_state": {"method": "r²SCAN", "program": "dft", "energy_above_hull_meV_per_atom": 80, "magnetic_order": "none"}, "notes_on_the_results": {"notes": ["The free electrons' plasma energy is 3.33 eV (3.6 at 15° from a, 3.6 along b and 2.7 at 27° from c). The plasmon is given for light polarised in the direction in which the crystal conducts best. That polarisation's ε₁ first rises through zero at 4.05 eV, but with an ε₂ of 5.3 that is too damped to count as a plasmon. The lowest zero that is sharp, or has little loss, is the plasmon at 11.53 eV.", "For light polarised in the direction in which the crystal conducts best, the ε₂ of the transitions between bands is already over 1 at 0.3 eV, the lowest energy that is looked at, so no onset is given. A clear window, in which it stays under 1 just above the plasmon, is looked for only where the plasmon lies under 5 eV.", "At 633 nm, depending on the polarisation, the reflectance runs from 49 to 54%, a contrast of 4 points by the unrounded values.", "The absorption of a small sphere of it in water has no strong, clear peak between 0.5 and 5 eV, but rises to 74 μm² per μm³ by 5 eV. The sphere's plasmon needs ε₁ near −3.5 and a small ε₂.", "From 2.98 eV to 4.12 eV, ε₁ is negative for one polarisation and positive for another, and that is the widest of several such stretches. But to count as hyperbolic it has to be larger in size than ε₂ in both, and no such range is 0.05 eV wide. Within that stretch it comes nearest at 3.28 eV, where ε is −1.2 + 5.5i at 38° from a and 1.1 + 6.0i at 50° from c.", "The remaining notes are on the crystal's structure and ground state.", "Another structure of this formula, one from Alexandria in space group Cmcm, lies 55 meV per atom below the crystal."]}, "run_times": {"this_property": ["r²SCAN single point with independent-particle optics (8 atoms, 280 k-points, 140-point k-mesh for the optics, 142 bands, k·p interpolation between the k-points): 87 s on 4 vCPUs (AMD EPYC)."]}}